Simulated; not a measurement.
{"formula": "Cs2AgSbCl6", "space_group": "Fm-3m", "property": "surface energy and band edges", "of": {"face": "(1 0 0)", "termination": "half a plane of Cs2Cl2, with AgSbCl4 at 2.65 Å beneath it as cut"}, "method": {"name": "r²SCAN+rVV10 on a slab, with HSE06 for the band edges that are marked so", "program": "dft", "known_error": "In our tests on ten faces, ionisation energies were on average 0.4 eV off in HSE06 and 0.8 in r²SCAN, and up to 1.1 and 1.7 too low (MgO), and seven faces' affinities 0.3 and 0.4 eV off on average, and up to 0.9 and 1.2; the surface energy is untested."}, "notes": ["The band edges are the crystal's own, and leave out the face's states in the gap.", "The cut leaves half of one plane on each side, and a face that ends in a whole plane can have very different values.", "The cut breaks 21.3 Cs–Cl (3.75 Å) and 3.5 Ag–Cl (2.67 Å) bonds per nm², for the two new faces together.", "The slab is bare and stoichiometric. A learned potential (PET-OMat) chose its cut and starting positions, from which r²SCAN+rVV10 relaxed it, with its middle held. A reconstruction may have been missed.", "The values leave out spin–orbit coupling.", "The remaining notes are on the crystal's structure and ground state.", "r²SCAN+rVV10 puts Cu's and Ag's filled d levels too high, so such a compound's gap is typically 1 to 2 eV too narrow, and can close."], "structure": {"cell": {"a": 10.616}, "sites": [["Cs", "8c", 0.25, 0.25, 0.25], ["Ag", "4a", 0, 0, 0], ["Sb", "4b", 0.5, 0.5, 0.5], ["Cl", "24e", 0.2512, 0, 0]], "relaxed_in": "r²SCAN+rVV10", "starting_structure": "a measured one from the Crystallography Open Database", "slab": {"atoms": 40, "thickness_A": 21.2, "surface_cell": {"a": 7.51, "b": 7.51, "gamma": 90.0}}}, "values": {"surface_energy_J_per_m2": 0.33, "ionisation_energy_eV": 4.04, "electron_affinity_eV": 2.47, "ionisation_energy_hse06_eV": 4.44, "electron_affinity_hse06_eV": 2.29, "gap_at_face_eV": 1.36, "empty_surface_states_below_conduction_bottom_eV": 0.2, "tensile_surface_stress_averaged_over_directions_N_per_m": 0.4, "outer_atoms_move_out_from_slab_middle_A": {"Cl": 0.05, "Cs": -0.36}}, "ground_state": {"method": "r²SCAN+rVV10", "program": "dft", "energy_above_hull_meV_per_atom": 0, "magnetic_order": "none"}, "notes_on_the_results": {"notes": ["Another cut of this face gives 0.27 J/m², as the mean of its two sides."]}, "run_times": {"this_property": ["The learned potential PET-OMat, first guess at the structure, which DFT may not use (10 atoms): 7 s on 4 vCPUs (Intel Xeon).", "The learned potential PET-OMat, screening and relaxations of candidate slabs, 3 runs (at most 128 atoms): from 37 s (1 face) to 4.8 min (8 faces) on 16 vCPUs, summing to 6.7 min.", "r²SCAN+rVV10 relaxation in a fixed cell, 10 runs (cell with vacuum): from 16 s (40 atoms, 9 k-points, 2 steps) to 63 s (80 atoms, 6 k-points, 4 steps) on 16 vCPUs (AMD EPYC), summing to 5.5 min.", "r²SCAN+rVV10 single point, 10 runs (cell with vacuum): from 14 s (40 atoms, 9 k-points) to 38 s (80 atoms, 6 k-points) on 16 vCPUs (AMD EPYC), summing to 3.2 min.", "r²SCAN+rVV10 single point, 9 runs: from 8 s (10 atoms, 45 k-points) to 41 s (30 atoms, 6 k-points, cell with vacuum) on 4 vCPUs (AMD EPYC), summing to 4.0 min.", "r²SCAN+rVV10 single point with band energies, 5 runs (cell with vacuum): from 27 s (40 atoms, 9 k-points, bands at 10 k-points) to 86 s (80 atoms, 6 k-points, bands at 14 k-points) on 16 vCPUs (AMD EPYC), summing to 3.9 min.", "r²SCAN+rVV10 single point with band energies (10 atoms, 3×3×3 k-mesh, bands at 1 k-point): 6 s on 4 vCPUs (AMD EPYC).", "HSE06 single point with band energies (10 atoms, 3×3×3 k-mesh, bands at 3 k-points): 12 s on 16 vCPUs (AMD EPYC).", "HSE06 single point, 5 runs (cell with vacuum): from 33 s (30 atoms, 4 k-points) to 86 s (60 atoms, 2 k-points) on 16 vCPUs (AMD EPYC), summing to 4.5 min.", "Together these used 6.7 vCPU-hours.", "These runs were for 5 cuts of its faces together."]}}